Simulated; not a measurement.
{"fragment": "CH4", "formula": "CH4", "covered_by": "Al(CH3)*, 6 in the cell, or 6.6 a nm²", "face": "CoAl(110)", "about": "Part of a network of reactions for the thermal atomic layer deposition of CoAl on itself. The slab was cut from the crystal at rev-vdW-DF2's lattice (a = 2.839 Å), and is 6.2 Å thick, with its lowest 50% of atoms held and Al and Co outermost. It's the face that NiAl and RhAl have lowest in rev-vdW-DF2, and its surface energy is 5% above that of CoAl's own lowest, (210), at the middle of the film's range of chemical potentials. In rev-vdW-DF2's tests of this slab with Cl, CO and an adatom, a finer k-mesh than the energies' moved an energy of adsorption by up to 0.02 eV (0.8%), a wider cell (where the site was the same) by 0.006 eV (0.3%), and more held layers by 0.04 eV (1.9%), where the percentages are of those energies' mean size. The clean slab has no moment in rev-vdW-DF2, but r²SCAN+rVV10 has a magnetic state that is 41 meV an atom lower, which isn't used.", "method": "Plane-wave PAW DFT in our DFT code. rev-vdW-DF2 made the structures and vibrations, from starts that learned potentials proposed, and r²SCAN+rVV10, optB88-vdW and RPBE are single points on those structures. optB88-vdW is close kin to rev-vdW-DF2, so their agreement shows little. RPBE has no dispersion, so it binds large fragments too weakly, to the slab and to each other. A star marks what is adsorbed. Energies are electronic, with no zero-point energy unless they say so. PET-MAD ran with D3 dispersion. The slab is Al32Co32, with its lowest 32 atoms held, in a cell of 0.91 nm² by 27.5 Å, with a dipole correction. Its k-mesh is 2×2 shifted for structures and 3×3 shifted for energies, which are extrapolated from a Gaussian smearing of 0.2 eV. Each energy had a search for lower electronic states. rev-vdW-DF2's also tested for a magnet, and the other methods have spin only where it found one. In a bond or a structure the slab's atoms are marked (s) and the layer's (l), and z is from the slab's highest atom under the layer alone. Atoms count as bonded within 1.22 times the sum of their covalent radii plus 0.1 Å, and hollows of different stacking aren't told apart. Wavenumbers are with the slab held still, so by the reduced mass the stretch of a bond to one of its atoms is too low, by up to about half where that atom is much the lighter. The layer is held still too, so the stretch of a heavy atom's bond to one of its light atoms can be several times too low. The layer's copies are spectators, and whatever the equation names is added to them. Every structure has that same count, which stay whole on the slab but are arranged anew, and its energy is taken against the layer alone, as its own search arranged it, which needn't be the lowest way. What is added can squeeze the spectators into the rest of a small cell, which can cost more than on a wide face at this coverage. Only a metal atom that is added, bare or in a complex, may bond to spectators, and not if one of its ligands is their like. Any other bond to one counts as another species, and so as another step. Whether such a layer would form, or last at a process's temperature, isn't tested here.", "the_layer_alone_in_rev-vdW-DF2": {"copies_by_their_bonds": {"Al to 2 Al and 2 Co": 6}, "contacts_of_bonding_length_between_copies": {"Al–Al": 4}}, "known_errors": ["Against 9 binding energies of H, O and small molecules on Ru, Rh and Ir, derived from measurements, the mean absolute error was 0.33 eV (29% of the mean size) in rev-vdW-DF2, 0.49 (43%) in r²SCAN+rVV10, 0.33 (29%) in optB88-vdW and 0.29 (25%) in RPBE. In rev-vdW-DF2, all of them were too strong. RPBE's error is mostly that of NH₃ and two alkanes, which it binds too weakly or not at all. In rev-vdW-DF2, 7 differences between them of over 0.2 eV (0.61 on average) were 25% off, and 100% had the right sign. So rev-vdW-DF2 missed our pass mark (0.2 eV and 25%, with differences under 50% off and 85% right in sign). Trends between faces are barely tested. No measured case had a halogen, a precursor or a large ligand, or was on Mo or a compound.", "That check is of clean faces. Among spectators only two values were checked, water's binding among O on Ru and CO's barrier to burning among O on Rh (with 0.44 of a layer, against the measured 0.5), and the mean absolute error was 0.18 eV (20% of the mean size) in rev-vdW-DF2, 0.33 (37%) in r²SCAN+rVV10, 0.18 (21%) in optB88-vdW and 0.27 (30%) in RPBE. These are too few for a pass.", "A lower arrangement may exist. A fragment that is no step's reactant has seldom had such a start.", "Of 161 random states and tops on covered faces, a search twice as long from another seed found one lower by over 0.1 eV for 29 (18%), by 1.12 eV at most, and only a higher one for 25. It found one for 1 of the 2 that had none.", "In 14 random cases with no spin in the narrower cells, VASP's r²SCAN+rVV10 gave the saddles' heights over their two ends within 0.008 eV of this program's on average (1.0% of their mean size), and 0.04 eV at worst."], "search": "The learned potential PET-MAD relaxed 72 starts, and then 32 changes to the lowest. Another learned potential relaxed the lowest again. DFT relaxed 5 of the proposed structures.", "reaction": "CH4(g) → CH4*", "its_energy_eV": {"covered": {"rev-vdW-DF2": -0.1, "r²SCAN+rVV10": -0.1, "optB88-vdW": -0.14, "RPBE": 0.04, "range": "0.18 eV, of values near zero (0.04 eV without RPBE)", "signs": "differ, but only by RPBE's"}, "clean": {"rev-vdW-DF2": -0.12, "r²SCAN+rVV10": -0.13, "optB88-vdW": -0.15, "RPBE": 0.05}}, "rise_from_the_clean_face_eV": {"rev-vdW-DF2": 0.02, "r²SCAN+rVV10": 0.02, "optB88-vdW": 0.01, "RPBE": -0.01, "range": "0.03 eV, of values near zero (0.01 eV without RPBE)", "signs": "too near zero to tell"}, "in_rev-vdW-DF2": {"bonded": "it lies clear of the slab", "bonded_on_the_clean_face": "no bond to the slab", "bonds_to_the_slab_Å": "none, and the nearest contact is 6.00 Å", "own_bonds_Å": {"C1–H2": 1.1, "C1–H3": 1.1, "C1–H4": 1.1, "C1–H5": 1.1}, "bader_charge_e": -0.0, "bader_charges_e": {"C1": -0.0, "H2": -0.0, "H3": 0.0, "H4": -0.0, "H5": -0.0}, "work_function_eV": {"the_layer_alone": 4.23, "with_it": 4.21}, "wavenumbers_cm-1": "28 36 53 66 84 91 1290 1290 1292 1508 1510 2947 3055 3058 3060", "to_the_nearest_spectators_Å": ["H4–H(l) 2.60", "H5–H(l) 2.76", "H5–H(l) 2.84"], "structure_Å": "C1 0.00 0.00 6.74; H2 0.11 -1.07 6.95; H3 -0.41 0.51 7.62; H4 0.98 0.42 6.49; H5 -0.68 0.14 5.89; H(l) 2.19 0.44 4.18; H(l) -2.56 0.00 3.87; H(l) -1.33 2.03 3.87"}, "run_times": ["a search for a fragment's layers with the learned potential PET-MAD (119 atoms): 3,109 s on 16 vCPUs (AMD EPYC).", "anneals by molecular dynamics, and relaxations with a learned potential, and not DFT (94 atoms): 116 s on one shared H100.", "relaxations with a learned potential, and not DFT, 2 runs (94 to 99 atoms): 1 to 2 s each on one shared H100.", "rev-vdW-DF2 relaxation of a slab in our DFT code, 9 runs (94 to 99 atoms): 56 to 340 s each on 16 vCPUs (AMD EPYC, Intel Xeon).", "rev-vdW-DF2 single point on a slab in our DFT code, with a search for lower electronic states, 4 runs (94 to 99 atoms): 28 to 2,019 s each on 16 vCPUs (AMD EPYC, Intel Xeon).", "a search for a fragment's poses with the learned potential PET-MAD (69 atoms): 171 s on 16 vCPUs (Intel Xeon).", "a search for a fragment's poses among spectators with the learned potential PET-MAD (99 atoms): 391 s on 16 vCPUs (AMD EPYC).", "r²SCAN+rVV10 single point on a slab in our DFT code, with a search for lower electronic states, 2 runs (94 to 99 atoms): 133 to 141 s each on 16 vCPUs (AMD EPYC, Intel Xeon).", "optB88-vdW single point on a slab in our DFT code, with a search for lower electronic states, 2 runs (94 to 99 atoms): 82 to 164 s each on 16 vCPUs (Intel Xeon).", "RPBE single point on a slab in our DFT code, with a search for lower electronic states, 2 runs (94 to 99 atoms): 33 to 65 s each on 16 vCPUs (Intel Xeon).", "rev-vdW-DF2 force constants of an adsorbate by finite differences in our DFT code (99 atoms): 1,120 s on 16 vCPUs (Intel Xeon)."]}